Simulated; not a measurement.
{"formula": "HgPd2PtO6", "space_group": "Cmmm", "property": "plasma frequency and Fermi velocity", "method": {"name": "r²SCAN", "program": "The DFT code and BoltzTraP2 26.3.1", "known_error": "In our tests on 28 metals, its plasma frequencies missed the measured ones by 13% in the median and were mostly too high, most of all in the magnets Fe and FeSn, at 1.7 and 2.6 times the measured."}, "notes": ["BoltzTraP2 interpolated the bands from 682 irreducible k-points. The sums over the Fermi surface are at 300 K, without spin–orbit coupling. The plasma frequency is Drude's, unscreened. All electrons are taken to have one mean free path λ, which isn't calculated. Correlations that make electrons heavier are left out."], "caution": "Some of these results are doubtful; see the notes after them.", "structure": {"cell": {"a": 7.277, "b": 10.316, "c": 3.134}, "sites": [["Hg", "2a", 0, 0, 0], ["Pd", "4f", 0.25, 0.25, 0.5], ["Pt", "2b", 0.5, 0, 0], ["O", "4j", 0, 0.1696, 0.5], ["O", "8p", 0.2005, 0.3715, 0]], "relaxed_in": "r²SCAN", "starting_structure": "a calculated one from the Open Quantum Materials Database"}, "values": {"plasma_frequency_eV": 0.68, "rms_fermi_velocity_1e5_m_per_s": 1.21, "resistivity_times_mean_free_path_1e-16_ohm_m2": 160, "lowest_plasma_frequency_eV": 0.31, "highest_plasma_frequency_eV": 1.04, "resistivity_times_mean_free_path_along_best_axis_1e-16_ohm_m2": 80.7, "resistivity_times_mean_free_path_along_worst_axis_1e-16_ohm_m2": 532}, "ground_state": {"method": "r²SCAN", "program": "dft", "energy_above_hull_meV_per_atom": 35, "magnetic_order": "none"}, "notes_on_the_results": {"notes": ["The plasma frequency is 1.04 eV along c, 0.45 along a and 0.31 along b, with a root mean square of 0.68. On their own k-mesh, these sums have 0.14 states per eV and atom at the Fermi level.", "The resistivity times λ is 80.7 × 10⁻¹⁶ Ω m² along c, 224 along a and 532 along b, with a harmonic mean of 160.", "In this method it has few carriers, whose number rests on a slight overlap of the bands, so these figures are only rough.", "The remaining notes are on the crystal's structure and ground state.", "The ground state's bands, in r²SCAN, touch or overlap only slightly, and that functional can close a real gap."]}, "run_times": {"this_property": ["r²SCAN single point with band energies (10 atoms, 384 k-points, bands at 120 k-points): 22 s on 4 vCPUs (Intel Xeon).", "r²SCAN single point with band energies, 4 runs (10 atoms, 384 k-points): from 11 s to 19 s (both of those: bands at 320 k-points) on 16 vCPUs (Intel Xeon), summing to 56 s.", "BoltzTraP2, band interpolation and Boltzmann transport, 3 runs (10 atoms, 3 bands): from 3 s (120 irreducible k-points) to 4 s (682 irreducible k-points) on 4 vCPUs (Intel Xeon), summing to 10 s.", "Together these used 17 vCPU-minutes."]}}